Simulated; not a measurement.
{"formula": "Sr4SiP4", "space_group": "P4_2/nmc", "property": "spin–orbit splittings at the band edges", "method": {"name": "r²SCAN with spin–orbit coupling", "program": "dft", "known_error": "In our tests on 11 semiconductors with no atom heavier than tellurium, r²SCAN's split-off energies were typically 5% under the measured ones (in Carrier and Wei, arXiv:cond-mat/0403409), while its gaps are usually too narrow, and its spin splittings have had only one test against measurement (Sakano et al., arXiv:1205.3005)."}, "notes": ["The bands, and so the gap, were made self-consistent with spin–orbit coupling, with no atom moved.", "The crystal has an inversion, which with time reversal keeps every level twofold, so no band's spins are split.", "Coordinates of k are in the reciprocal axes of the conventional cell."], "caution": "The crystal's structure or ground state is in some doubt; see the notes after the results.", "values": {"r²SCAN_gap_without_the_coupling_eV": 0.84, "r²SCAN_gap_with_the_coupling_eV": 0.84, "valence_top_at": "near k = (0, 0, 0.08)", "conduction_bottom_at": "near k = (0, 0, 0.17)", "valence_spin_splitting_meV": 0, "valence_spin_splitting_coefficient_α_eV_Å": 0, "conduction_spin_splitting_meV": 0, "conduction_spin_splitting_coefficient_α_eV_Å": 0}, "structure": {"origin_choice": 2, "cell": {"a": 8.661, "c": 6.366}, "sites": [["Sr", "8g", 0.25, 0.0197, 0.5703], ["Si", "2a", 0.75, 0.25, 0.75], ["P", "8g", 0.25, 0.529, 0.0529]], "relaxed_in": "r²SCAN+rVV10", "starting_structure": "a calculated one from the Alexandria database"}, "ground_state": {"method": "r²SCAN+rVV10", "program": "dft", "energy_above_hull_meV_per_atom": 34, "magnetic_order": "none"}, "notes_on_the_results": {"notes": ["Without the coupling, neither edge is a threefold level that lies clear of the other bands, so no split-off energy is given.", "The remaining notes are on the crystal's structure and ground state.", "The crystal lies 34 meV per atom above another structure of this formula, one from the Materials Project in space group P-43n.", "At its size, the gap in r²SCAN+rVV10 is typically 20 to 40% too narrow, by our tests, and can be under half the real one."]}, "run_times": {"this_property": ["r²SCAN single point, 2 runs (18 atoms): 11 s (24 k-points) and 17 s (72 k-points) on 4 vCPUs (AMD EPYC).", "r²SCAN single point with band energies (18 atoms, 54 k-points, bands at 54 k-points): 11 s on 16 vCPUs (AMD EPYC).", "r²SCAN single point with band energies (18 atoms, 54 k-points, bands at 9 k-points): 17 s on 4 vCPUs (AMD EPYC).", "r²SCAN+SOC single point with band energies (18 atoms, 54 k-points, with a search for the band edges over many further k-points): 20 s on 16 vCPUs (AMD EPYC).", "Together these used 11 vCPU-minutes."]}}